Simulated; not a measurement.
{"formula": "Ba2VN3", "space_group": "Cmce", "property": "point defect", "of": {"defect": "V vacancy"}, "method": {"name": "HSE06 supercell at one k-point, with the atoms held where r²SCAN left them after a search in PBEsol, and corrected for its size", "program": "VASP 6.6.1, with our DFT code for the band gap and the permittivities, and pydefect 0.10.1 for the correction"}, "notes": ["Charges from +3 to −5 were calculated, in a supercell of 72 atoms whose images lie 10.6 Å apart. There, at one mean-value k-point, away from Γ, VASP relaxed 62 defect structures with PBEsol, and then, with r²SCAN, the best at each charge that the defect held. A relaxation stops, often at its first step in the second functional, once it is predicted to gain under 4 meV more in the first or 8 meV in the second, and that gain is counted. One that runs out of steps may have up to 50 meV left. The size correction (after Kumagai and Oba) uses a static permittivity of 18 to 26 by axis.", "At a charge of −3 or above, the vacancy's holes can bond the anions around it in many ways. So further starting structures brought those anions together, or moved one towards the empty site. The most promising new structures, if any, were also relaxed in r²SCAN, and count where it finds them clearly lower. A still lower one isn't ruled out.", "The remaining notes are on the crystal's structure and ground state.", "The gap in r²SCAN is typically 20 to 30% too narrow, by our tests."], "caution": "Some of these results are doubtful; see the notes after them.", "values": {"host_band_gap_eV": 2.4, "stable_charges": null, "transition_levels": [{"charges": "+3/+1", "above_valence_band_eV": 0.69, "below_conduction_band_eV": 1.71}, {"charges": "+1/0", "above_valence_band_eV": 1.64, "below_conduction_band_eV": 0.76}, {"charges": "0/-2", "above_valence_band_eV": null, "below_conduction_band_eV": null}]}, "structure": {"cell": {"a": 5.885, "b": 11.576, "c": 12.998}, "sites": [["Ba", "8f", 0, 0.0558, 0.1456], ["Ba", "8f", 0, 0.1411, 0.5775], ["V", "8f", 0, 0.245, 0.3321], ["N", "8e", 0.25, 0.277, 0.25], ["N", "8f", 0, 0.0961, 0.3658], ["N", "8f", 0, 0.1665, 0.9426]], "relaxed_in": "r²SCAN", "starting_structure": "a calculated one from the Materials Project"}, "ground_state": {"method": "r²SCAN", "program": "our DFT code", "energy_above_hull_meV_per_atom": 0, "magnetic_order": "none"}, "notes_on_the_results": {"notes": ["VASP then ran HSE06 on nine of the defect's structures and on the perfect cell, with the atoms held. Those are the states that were stable in r²SCAN or might become so, and the hybrid hasn't tested any other charge. The valence-band top is the perfect cell's highest level, moved by r²SCAN's step from its k-point to the true top, and the gap of 2.4 eV is HSE06's by our DFT code.", "The study in r²SCAN has these doubts. The closed shell at a charge of −1 came out unstable beside a stable open one, from whose structure it wasn't started. So a lower form or spin of it may have been missed, and its energy and levels aren't settled. The hybrid ran only on its structures, so a level beside a charge of −1 isn't settled here either.", "As the Fermi level rises through the gap, the defect's charge seems to go from +3 to +1, then 0, then −2. (+3/+1) lies 0.69 eV above the valence-band top and 1.71 eV below the conduction-band bottom. It takes more than one electron at once (negative U), and there the charge +2 lies 0.26 eV higher. (+1/0) lies 1.64 eV above the valence-band top and 0.76 eV below the conduction-band bottom. (0/−2) isn't settled, and came out 1.84 eV above the valence-band top and 0.56 eV below the conduction-band bottom. It takes more than one electron at once (negative U), and there the charge −1 lies 0.19 eV higher.", "Counting from the valence-band top, the study from r²SCAN's energies, in the same gap, has (+3/+1) at 0.62 eV; (+1/0) at 1.57 eV; (0/−2) at 1.82 eV. Not all of that study's levels are settled.", "At a charge of −2, with one unpaired electron and 67% of the atoms' spin on two N, one N atom nearby moves 1.9 Å, into the empty site, and then has 1 N at 1.27 Å. At a charge of 0, with one unpaired electron and 84% of the atoms' spin on two N, one N atom nearby moves 1.9 Å, into the empty site, and then has 1 N at 1.20 Å. At a charge of +1, one N atom nearby moves 2.0 Å, into the empty site, and then has 2 N at 1.29 to 1.35 Å. At a charge of +3, one N atom nearby moves 2.3 Å, into the empty site, and then has 3 N at 1.32 to 1.37 Å.", "At a charge of 0, HSE06 leaves a force of 1.6 eV/Å, net of any in the perfect cell, on an atom, so that state might gain up to some tenths of an eV by relaxing.", "At a charge of +3 it has in effect become N on V's site beside a vacancy of N. No barrier to that change was calculated, so a plain vacancy may persist, with other levels. Only the nearest neighbours are listed, so longer bonds may be left out.", "HSE06 often makes so wide a gap too narrow, by a few tenths of an eV or, in the widest, by over 2 eV, so levels may lie further from one edge or both than is given, and one just inside the true gap may be missed.", "The remaining notes are on the crystal's structure and ground state.", "Learned potentials relaxed some other structures of this formula and put them higher, and DFT didn't calculate them, so one may still be lower."], "on_the_method": {"known_error": "This sort of defect wasn't checked systematically, but donors' levels deeper than 0.1 eV were 0.3 eV from measured ones on average, and anion vacancies' 0.5 eV."}}, "run_times": {"this_property": ["Our DFT code, r²SCAN single point (24 atoms, 24 k-points): 13 s on 4 vCPUs (AMD EPYC).", "Our DFT code, HSE06 single point with band energies (24 atoms, 24 k-points, bands at 1 k-point): 3.1 min on 16 vCPUs (AMD EPYC).", "Our DFT code, r²SCAN single point with band energies (24 atoms, 75 k-points, bands at 4 k-points): 8 s on 16 vCPUs (AMD EPYC).", "Our DFT code, r²SCAN DFPT Γ-point phonons, permittivity and Born charges with their ground state (24 atoms, 48 k-points, further k-points of its own for the field's response): 1.9 min on 16 vCPUs (AMD EPYC).", "pydefect, finite-size charge corrections, 78 runs: 2 to 3 s each on 4 vCPUs, summing to 2.8 min.", "Its runs, timed or not, include those on the perfect crystal, and the semilocal search for the defect's structures."]}}